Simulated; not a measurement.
{"formula": "Zr4Au3", "space_group": "I4/mmm", "property": "electric field gradients and quadrupole couplings", "method": {"name": "r²SCAN", "program": "dft", "known_error": "These runs use's own PAW data, which differ from the ground state's."}, "notes": ["The gradients are for atoms at rest. Vzz is the tensor's principal value of largest size. A coupling is the size of eQVzz/h, for the isotope's tabulated quadrupole moment Q (Stone, IAEA, INDC(NDS)-0833, 2021). A site's number counts its element's sites in the structure's order.", "Spin–orbit coupling is left out, which can move the gradients at and beside Au. In our tests it moved some heavy elements' by next to nothing, and Bi's in Bi₂Se₃ by over half."], "caution": "Some of these results are doubtful; see the notes after them.", "structure": {"cell": {"a": 3.461, "c": 23.903}, "sites": [["Zr", "4e", 0, 0, 0.1549], ["Zr", "4e", 0, 0, 0.427], ["Au", "2a", 0, 0, 0], ["Au", "4e", 0, 0, 0.2841]], "relaxed_in": "r²SCAN", "starting_structure": "a calculated one from the Alexandria database"}, "values": {"sites": {"Zr1": {"Vzz_1e21_V_per_m2": 4.42, "asymmetry": 0.0, "isotope": "91Zr", "quadrupole_coupling_size_MHz": 18.8, "highest_NQR_line_MHz": 5.64}, "Zr2": {"Vzz_1e21_V_per_m2": 2.36, "asymmetry": 0.0, "isotope": "91Zr", "quadrupole_coupling_size_MHz": 10.0, "highest_NQR_line_MHz": 3.01}, "Au1": {"Vzz_1e21_V_per_m2": -26.1, "asymmetry": 0.0, "Vzz_axis": "along c", "isotope": "197Au", "quadrupole_coupling_size_MHz": 345, "highest_NQR_line_MHz": 172}, "Au2": {"Vzz_1e21_V_per_m2": -17.8, "asymmetry": 0.0, "Vzz_axis": "along c (towards a neighbouring Zr)", "isotope": "197Au", "quadrupole_coupling_size_MHz": 235, "highest_NQR_line_MHz": 118}}}, "ground_state": {"method": "r²SCAN", "program": "dft", "energy_above_hull_meV_per_atom": 21, "magnetic_order": "none"}, "notes_on_the_results": {"notes": ["By Löwdin's projections in the DFT code, Au1's d orbitals hold 9.56 electrons, and dxy + dx²−y² − (dxz + dyz)/2 − dz² is −0.01, with z along the axis of Vzz; Au2's d orbitals hold 9.57 electrons, and dxy + dx²−y² − (dxz + dyz)/2 − dz² is +0.02, with z along the axis of Vzz. These counts move charge from anions to cations, so they compare only between sites with like neighbours, and to about 0.03 electron. A positive imbalance makes Vzz more positive, but uneven p orbitals, which aren't counted, often outweigh it.", "The gradient at Au1 and Au2 is less sure than the known error says. Those of linear gold(I) were 11 to 38% too small, and those of square-planar gold(III) up to 1.9 mm/s off, most of all where the measured one is near zero.", "At Zr1 and Zr2, a coarser mesh of k-points may change the gradient by up to a quarter, or by 0.04 × 10²¹ V/m² where it is small."]}, "run_times": {"this_property": ["r²SCAN single point with electric field gradients (7 atoms, 3,125 k-points): 1.9 min on 4 vCPUs (Intel Xeon).", "r²SCAN single point with electric field gradients on a coarser k-mesh as a check (7 atoms, 1,323 k-points): 53 s on 4 vCPUs (Intel Xeon).", "r²SCAN single point (7 atoms, 675 k-points): 19 s on 4 vCPUs (AMD EPYC).", "Together these used 12 vCPU-minutes."]}}